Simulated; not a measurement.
{"step": "RuF5* → RuF4* + F*", "covered_by": "CH3*, 7 in the cell, or 7.2 a nm²", "face": "CsCl-type RuSi(110)", "about": "Part of a network of reactions for the thermal atomic layer deposition of RuSi on itself. The slab was cut from the crystal at rev-vdW-DF2's lattice (a = 2.931 Å), and is 6.3 Å thick, with its lowest 50% of atoms held and Ru and Si outermost. In rev-vdW-DF2 it had the lowest surface energy of 8 endings of 5 low-index faces that aren't polar, each in its smallest cell, at chemical potentials midway between those of the film's equilibria with its two neighbouring solids. In rev-vdW-DF2's tests of this slab with Cl, CO and an adatom, a finer k-mesh than the energies' moved an energy of adsorption by up to 0.03 eV (1.5%), a wider cell (where the site was the same) by 0.02 eV (1.1%), and more held layers by 0.04 eV (2.2%), where the percentages are of those energies' mean size. The film is taken to be this form of the crystal, though it may grow in another, or be amorphous.", "method": "Plane-wave PAW DFT in our DFT code. rev-vdW-DF2 made the structures and vibrations, from starts that learned potentials proposed, and r²SCAN+rVV10, optB88-vdW and RPBE are single points on those structures. optB88-vdW is close kin to rev-vdW-DF2, so their agreement shows little. RPBE has no dispersion, so it binds large fragments too weakly, to the slab and to each other. A star marks what is adsorbed. Energies are electronic, with no zero-point energy unless they say so. PET-MAD ran with D3 dispersion. The slab is Ru32Si32, with its lowest 32 atoms held, in a cell of 0.97 nm² by 22.5 Å, with a dipole correction. Its k-mesh is 2×2 shifted for structures and 3×3 for energies, which are extrapolated from a Gaussian smearing of 0.2 eV. Each energy had a search for lower electronic states. rev-vdW-DF2's also tested for a magnet, and the other methods have spin only where it found one. In a bond or a structure the slab's atoms are marked (s) and the layer's (l), and z is from the slab's highest atom under the layer alone. Atoms count as bonded within 1.22 times the sum of their covalent radii plus 0.1 Å, and hollows of different stacking aren't told apart. Wavenumbers are with the slab held still, so by the reduced mass the stretch of a bond to one of its atoms is too low, by up to about half where that atom is much the lighter. The layer is held still too, so the stretch of a heavy atom's bond to one of its light atoms can be several times too low. The layer's copies are spectators, and whatever the equation names is added to them. Every structure has that same count, which stay whole on the slab but are arranged anew, and its energy is taken against the layer alone, as its own search arranged it, which needn't be the lowest way. What is added can squeeze the spectators into the rest of a small cell, which can cost more than on a wide face at this coverage. Only a metal atom that is added, bare or in a complex, may bond to spectators, and not if one of its ligands is their like. Any other bond to one counts as another species, and so as another step. Whether such a layer would form, or last at a process's temperature, isn't tested here. Each reactant and product is at its lowest found, in a cell of its own with the whole layer. But RuF5* was sought by landing the free molecule, so a lower form may lie behind a barrier. A path may pass through such a form, and the values still count from the given one.", "the_layer_alone_in_rev-vdW-DF2": {"copies_by_their_bonds": {"C to 1 Ru": 5, "C to 1 Si": 2}}, "search": "The learned potential PET-MAD began 18 scans and 40 guesses with the bonds half made, tried tops in 80 further arrangements of the spectators, and refined the lowest. DFT tried 3 of its lowest paths, and a lower one may exist. Moves between sites, of the spectators too, are taken to be faster than the step.", "known_errors": ["Against 15 barriers of small molecules on Ru, Rh, Ir and NiAl, derived from measurements (three are those of functionals that match molecular beams, one of them RPBE), the mean absolute error was 0.41 eV (46% of the mean size) in rev-vdW-DF2, 0.50 (55%) in r²SCAN+rVV10, 0.35 (39%) in optB88-vdW and 0.16 (18%) in RPBE. On average rev-vdW-DF2 put the 7 from the gas 0.56 eV (77%) too low, the 5 splittings on the surface 0.29 eV (31%) too low and the 3 recombinations 0.28 eV (22%) too high. In rev-vdW-DF2, 29 differences between them of over 0.2 eV (0.87 on average) were 58% off, and 86% had the right sign. So rev-vdW-DF2 missed our pass mark (0.2 eV and 25%, with differences under 50% off and 85% right in sign). RPBE met it. Trends between faces are barely tested. No measured case had a halogen, a precursor or a large ligand, or was on Mo or a silicide.", "In all 26 whole reactions that were checked against tabulated enthalpies (of metal halides, carbonyls and RuO₄), all four methods put the way from the gaseous precursor to the film too far uphill, by a mean 1.6 to 1.9 eV a molecule (47% to 57% of the mean size). Their spread doesn't show this error, and how it's shared among the steps is unknown.", "That check is of clean faces. Among spectators only two values were checked, water's binding among O on Ru and CO's barrier to burning among O on Rh (with 0.44 of a layer, against the measured 0.5), and the mean absolute error was 0.18 eV (20% of the mean size) in rev-vdW-DF2, 0.33 (37%) in r²SCAN+rVV10, 0.18 (21%) in optB88-vdW and 0.27 (30%) in RPBE. These are too few for a pass.", "A lower arrangement may exist. A fragment that is no step's reactant has seldom had such a start.", "Of 161 random states and tops on covered faces, a search twice as long from another seed found one lower by over 0.1 eV for 29 (18%), by 1.12 eV at most, and only a higher one for 25. It found one for 1 of the 2 that had none.", "In 14 random cases with no spin in the narrower cells, VASP's r²SCAN+rVV10 gave the saddles' heights over their two ends within 0.008 eV of this program's on average (1.0% of their mean size), and 0.04 eV at worst."], "outcome": "The top is a saddle that was converged on DFT's forces, with a negative curvature along its mode. DFT relaxations from its two sides gave the structures before and after it. Those could stop at 0.05 eV/Å, so either may be a shelf and no true minimum. The saddle's mode hardly changes the reacting Ru–F distance, so it's mainly another motion, such as a turn, a slide or an approach to the slab.", "top_above_the_reactants_eV": {"covered": {"rev-vdW-DF2": 0.62, "r²SCAN+rVV10": 0.51, "optB88-vdW": 0.52, "RPBE": 0.47, "range": "0.15 eV, 28% of their mean size (0.11 eV without RPBE)"}, "clean": {"rev-vdW-DF2": 0.56, "r²SCAN+rVV10": 0.78, "optB88-vdW": 0.89, "RPBE": 0.99}}, "top_above_the_free_molecule_eV": {"covered": {"rev-vdW-DF2": -2.23, "r²SCAN+rVV10": -2.93, "optB88-vdW": -2.44, "RPBE": 0.33, "range": "3.26 eV, 164% of their mean size (0.70 eV without RPBE)", "signs": "differ, but only by RPBE's"}, "clean": {"rev-vdW-DF2": -3.6, "r²SCAN+rVV10": -3.76, "optB88-vdW": -3.78, "RPBE": -2.17}}, "rise_of_the_top_from_the_clean_face_eV": {"rev-vdW-DF2": 1.37, "r²SCAN+rVV10": 0.83, "optB88-vdW": 1.34, "RPBE": 2.5, "range": "1.67 eV, 111% of their mean size (0.54 eV without RPBE)", "signs": "agree"}, "entrance": "PET-MAD pressed the molecule through the layer onto the slab and lifted it off in several ways, and DFT relaxed only the highest point of the lowest one or two, with the height of its centre held and springs that keep its bonds from stretching far, which can raise it. A point whose layer then moved by over 0.8 Å is passed over, so the easiest way in may be lower. It lay 4.8 Å from the slab, and at -0.79 eV against the free molecule in rev-vdW-DF2. So no clear barrier over the gas was seen, but the potential may hide one further in. The layer moved by up to 0.3 Å in that relaxation, so a point further in may lie higher.", "rates": {"about": "By transition-state theory, at kT/h over the highest in free energy of the top and the two sides, with no tunnelling, diffusion or count of equivalent paths. Where two fragments meet, a constant is per site, and is to be multiplied by both coverages. The adsorbate's atoms vibrate harmonically on a rigid slab, with imaginary modes and those under 50 cm⁻¹ raised to that, which understates the entropy of what is loosely bound. They leave out the layer's own vibrations and the entropy of its arrangements. The products apart have no energy here, so no rise to them is counted.", "°C": [200, 300, 400], "forward": {"rev-vdW-DF2_zero_point_change_to_the_top_eV": -0.05, "rev-vdW-DF2_prefactor_over_the_top_at_300_°C_per_s": "1.6e+13", "log10_rate_constant_per_s": {"rev-vdW-DF2": [7.0, 8.2, 9.0], "r²SCAN+rVV10": [8.2, 9.1, 9.8], "optB88-vdW": [8.2, 9.1, 9.8], "RPBE": [8.7, 9.5, 10.1], "range": [1.7, 1.3, 1.1], "range_without_RPBE": [1.2, 0.9, 0.8]}}, "from_the_gas": {"about": "Of an ideal gas that is trapped at every collision, and then either leaves or takes this step, on 15 sites a nm². It assumes a free way to where the path begins, which may be a ready hole in the layer, so the real chance may be orders of magnitude lower.", "collisions_per_site_and_s_at_10_Pa": [5800.0, 5200.0, 4800.0], "log10_chance_per_collision_if_the_way_in_is_free": {"rev-vdW-DF2": [0.0, 0.0, 0.0], "r²SCAN+rVV10": [0.0, 0.0, 0.0], "optB88-vdW": [0.0, 0.0, 0.0], "RPBE": [-11.0, -10.2, -9.6], "range": [11.0, 10.2, 9.6], "range_without_RPBE": [0.0, 0.0, 0.0]}}}, "in_rev-vdW-DF2": {"apart": {"RuF5*": "Ru to 2 Ru and 2 Si; F to 1 Ru (×2); F to 1 Si (×2)"}, "along_the_path": {"before": {"eV_against_the_top_on_the_structures_mesh": -0.01, "parting_Ru1–F4_Å": 2.26, "bonded": "Ru to 2 Ru and 1 Si; F to 1 Ru (×2); F to 1 Si"}, "top": {"eV_against_the_top_on_the_structures_mesh": 0.0, "parting_Ru1–F4_Å": 2.3, "bonded": "Ru to 2 Ru and 1 Si; F to 1 Ru (×2); F to 1 Si"}, "after": {"eV_against_the_top_on_the_structures_mesh": -0.23, "parting_Ru1–F4_Å": 2.87, "bonded": "Ru to 2 Ru and 1 Si; F to 1 Ru (×2); F to 1 Ru and 1 Si; F to 1 Si"}}, "at_the_top": {"bonds_to_the_slab_Å": {"Ru1–Si(s)": [2.29], "Ru1–Ru(s)": [2.8, 2.86], "F2–Ru(s)": [2.17], "F4–Si(s)": [1.77], "F6–Ru(s)": [2.18]}, "own_bonds_Å": {"Ru1–F2": 1.97, "Ru1–F3": 1.92, "Ru1–F4": 2.3, "Ru1–F5": 2.05, "Ru1–F6": 1.97}, "bader_charge_e": -2.26, "bader_charges_e": {"Ru1": 1.03, "F2": -0.59, "F3": -0.59, "F4": -0.83, "F5": -0.66, "F6": -0.63}, "work_function_eV": {"the_layer_alone": 4.73, "with_it": 5.31}, "wavenumbers_cm-1": "89 103 140 149 173 203 230 240 253 266 292 297 308 367 436 506 547 561", "to_the_nearest_spectators_Å": ["F6–H(l) 1.90", "F5–H(l) 2.04", "F2–H(l) 2.17"], "structure_Å": "Ru1 0.00 0.00 1.28; F2 1.88 0.52 1.55; F3 -0.70 0.17 3.06; F4 -2.08 -0.92 0.99; F5 -0.19 2.04 1.23; F6 0.17 -1.94 1.52; Si(s) -0.60 0.44 -0.89; Ru(s) 2.02 0.44 -0.61; Ru(s) 0.54 -2.07 -0.62; Si(s) -2.64 -2.56 0.60; H(l) 0.42 -3.74 2.07; H(l) -2.18 2.43 1.43; H(l) 2.32 -1.37 2.52"}}, "doubts": ["Some of these results are doubtful; see the notes after them."], "notes_on_the_results": {"doubts": ["RuF5*, with the layer, moves an atom of the slab by about 0.93 Å, so it doesn't simply lie on the face as that was cut.", "In rev-vdW-DF2 1 of 5 starts of RuF5* on the clean face didn't stay as they were. The lowest of those became RuF4* + F*, 0.22 eV below the given state, which may be short-lived.", "On a rigid slab the saddle has no imaginary mode, so its lowest one is left out of the rates.", "The top, with the layer, moves an atom of the slab by about 1.47 Å, so it doesn't simply lie on the face as that was cut."]}, "run_times": ["a search for a fragment's layers with the learned potential PET-MAD (120 atoms): 3,605 s on 16 vCPUs (AMD EPYC).", "anneals by molecular dynamics, and relaxations with a learned potential, and not DFT (92 atoms): 105 s on one shared H100.", "relaxations with a learned potential, and not DFT (92 atoms): 2 s on one shared H100.", "rev-vdW-DF2 relaxation of a slab in our DFT code, 5 runs (92 atoms): 71 to 346 s each on 16 vCPUs (AMD EPYC, Intel Xeon).", "rev-vdW-DF2 single point on a slab in our DFT code, with a search for lower electronic states, 3 runs (92 to 98 atoms): 27 to 689 s each on 16 vCPUs (AMD EPYC, Intel Xeon).", "a search for a fragment's poses with the learned potential PET-MAD (70 atoms): 726 s on 16 vCPUs (Intel Xeon).", "a search for a step's saddles with the learned potential PET-MAD, 2 runs (70 to 98 atoms): 859 to 1,145 s each on 16 vCPUs (AMD EPYC, Intel Xeon).", "a search for a fragment's poses among spectators with the learned potential PET-MAD (98 atoms): 1,342 s on 16 vCPUs (AMD EPYC).", "rev-vdW-DF2 search for a saddle and its ends in our DFT code, with the learned potential PET-MAD choosing the steps (98 atoms): 2,100 s on 16 vCPUs (AMD EPYC).", "r²SCAN+rVV10 single point on a slab in our DFT code, with a search for lower electronic states, 2 runs (92 to 98 atoms): 111 to 415 s each on 16 vCPUs (AMD EPYC, Intel Xeon).", "optB88-vdW single point on a slab in our DFT code, with a search for lower electronic states, 2 runs (92 to 98 atoms): 52 to 87 s each on 16 vCPUs (AMD EPYC, Intel Xeon).", "RPBE single point on a slab in our DFT code, with a search for lower electronic states, 2 runs (92 to 98 atoms): 35 to 38 s each on 16 vCPUs (AMD EPYC).", "rev-vdW-DF2 force constants of an adsorbate by finite differences in our DFT code (98 atoms): 523 s on 16 vCPUs (Intel Xeon)."]}